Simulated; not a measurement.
{"formula": "Zr3NiAu2Zn3", "space_group": "P-62m", "property": "relaxed structure and formation energy", "method": {"name": "r²SCAN", "program": "our DFT code", "known_error": "On alloys and other crystals with few anions or none in our tests, it missed measured formation enthalpies by 0.05 eV per atom and volumes by 1.5% on average. Its competing phases and elements may have used any of our builds. Put on one zero, their energies agreed within 0.13 meV per atom in nine of ten, but about one magnetic run in fifty ended in another state."}, "notes": ["DFT took every step of the relaxation. No distortion of lower symmetry was looked for, except any that an order of spins or orbitals brings, so the crystal may be unstable against one.", "The values with spin–orbit coupling rest on a further run, with no atom moved. All the others leave it out. In our tests on six compounds, our DFT code and VASP differed by 0.01 eV per atom on average in the coupling's effect on the formation energy.", "The hull is built from a list of measured and predicted phases of these elements, in the same method. Most of those were relaxed by a learned potential and then loosely by DFT, which in a few left the potential's cell as it was.", "In our tests the cohesive energies of 22 transition metals missed by 0.4 eV per atom on average, and a compound carries its elements' errors in proportion.", "The states at the Fermi level are averaged over about 0.1 eV.", "The formation energy is relative to ω-Zr (lower in r²SCAN than its usual form), ferromagnetic fcc Ni, fcc Au and hcp Zn.", "Our list of phases has no other structure of this formula, so none was compared."], "caution": "Some of these results are doubtful; see the notes after them.", "structure": {"cell": {"a": 7.064, "c": 3.611}, "sites": [["Zr", "3f", 0.3852, 0, 0], ["Ni", "1a", 0, 0, 0], ["Au", "2d", "1/3", "2/3", 0.5], ["Zn", "3g", 0.754, 0, 0.5]], "relaxed_in": "r²SCAN", "before_relaxation": {"source": "a calculated one from the Open Quantum Materials Database", "space_group": "P-62m", "cell": {"a": 7.319, "c": 3.426}, "sites": [["Zr", "3f", 0.3744, 0, 0], ["Ni", "1a", 0, 0, 0], ["Au", "2d", "1/3", "2/3", 0.5], ["Zn", "3g", 0.7389, 0, 0.5]]}}, "values": {"formation_energy_eV_per_atom": -0.474, "energy_above_hull_meV_per_atom": 32, "cohesive_energy_eV_per_atom": 4.14, "band_gap_eV": 0.0, "states_at_fermi_level_per_eV_per_atom": 0.79, "unenhanced_sommerfeld_coefficient_mJ_per_K2_per_mol_of_atoms": 1.85, "density_g_per_cm3": 9.82, "volume_Å3_per_atom": 17.34, "magnetic_order": "none", "formation_energy_with_spin_orbit_eV_per_atom": -0.503, "band_gap_with_spin_orbit_eV": 0.0, "states_at_fermi_level_with_spin_orbit_per_eV_per_atom": 0.77, "dimensions_of_bonding": 3, "is_polar": false, "nearest_neighbours_Å": {"Ni–Zn": 2.51, "Au–Zn": 2.72, "Zr–Ni": 2.72}, "neighbours": {"Zr": "1 Ni at 2.72 Å, 4 Au at 2.84 Å, 6 Zn (4 at 2.99 and 2 at 3.17 Å) and 2 Zr at 3.61 Å", "Ni": "6 Zn at 2.51 Å and 3 Zr at 2.72 Å", "Au": "3 Zn at 2.72 Å and 6 Zr at 2.84 Å", "Zn": "2 Ni at 2.51 Å, 2 Au at 2.72 Å, 6 Zr (4 at 2.99 and 2 at 3.17 Å) and 2 Zn at 3.01 Å"}, "shortest_distances_of_other_pairs_Å": {"Ni–Ni": 3.61, "Au–Au": 3.61}, "lowest_mixture_of_other_formulas": [{"formula": "ZrAuZn", "space_group": "P6_3/mmc", "share_of_atoms": 0.5, "formation_energy_eV_per_atom": -0.536, "structure_is_from": "Alexandria"}, {"formula": "Zr3Ni2AuZn3", "space_group": "P-62m", "share_of_atoms": 0.5, "formation_energy_eV_per_atom": -0.477, "structure_is_from": "OQMD"}], "energy_above_that_mixture_meV_per_atom": 32, "lower_form_from_a_second_start": {"space_group": "P-62m", "cell": {"a": 6.612, "c": 4.116}, "sites": [["Zr", "3f", 0.3972, 0, 0], ["Ni", "1a", 0, 0, 0], ["Au", "2d", "1/3", "2/3", 0.5], ["Zn", "3g", 0.7735, 0, 0.5]]}}, "notes_on_the_results": {"notes": ["Started from a learned potential's guess instead, DFT relaxes the crystal into another form, with space group P-62m and 17.32 Å³ per atom, which is 10 meV per atom lower, and which the energy above the hull doesn't count.", "Neighbours in that form: Zr has 1 Ni at 2.63 Å, 4 Au at 2.89 Å, 6 Zn (4 at 3.07 and 2 at 3.23 Å) and 4 Zr at 3.51 Å. Ni has 6 Zn at 2.55 Å and 3 Zr at 2.63 Å. Au has 3 Zn at 2.63 Å and 6 Zr at 2.89 Å. Zn has 2 Ni at 2.55 Å, 2 Zn at 2.59 Å, 2 Au at 2.63 Å and 6 Zr (4 at 3.07 and 2 at 3.23 Å). The shortest Au–Au distance is 3.82 Å.", "The other values and the later notes are of the crystal, and not of that form.", "No lower state came from starting with parallel or opposed spins."]}, "run_times": {"relaxation_and_ground_state": ["The learned potential PET-OMat, first guess at the structure, which DFT may not use (9 atoms): 11 s on 4 vCPUs (AMD EPYC).", "Our DFT code, r²SCAN single point, 21 runs: from 8 s (9 atoms, 324 k-points, light settings) to 53 s (18 atoms, 135 k-points, spin-polarised, light settings) on 4 vCPUs, summing to 7.8 min.", "Our DFT code, r²SCAN single point, 3 runs (18 atoms, spin-polarised, light settings): from 25 s (162 k-points) to 28 s (180 k-points) on 16 vCPUs (AMD EPYC), summing to 79 s.", "Our DFT code, r²SCAN relaxation, 3 runs (9 atoms): from 18 s (360 k-points, 6 steps) to 41 s (270 k-points, 7 steps) on 4 vCPUs, summing to 77 s.", "Our DFT code, r²SCAN relaxation (9 atoms, 686 k-points, 6 steps): 17 s on 16 vCPUs (AMD EPYC).", "Our DFT code, r²SCAN single point with band energies (9 atoms, 396 k-points, bands at 148 k-points): 12 s on 16 vCPUs (AMD EPYC).", "Our DFT code, r²SCAN single point with density of states (9 atoms, 128 k-points, 1,024-point k-mesh for the density of states): 19 s on 4 vCPUs (AMD EPYC).", "Our DFT code, r²SCAN+SOC single point with density of states (9 atoms, 128 k-points, 1,024-point k-mesh for the density of states): 26 s on 16 vCPUs (AMD EPYC).", "Together these used 74 vCPU-minutes."]}}